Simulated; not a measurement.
{"formula": "Cr2(PO4)3", "space_group": "R-3", "property": "magnetic ground state among collinear orders", "method": {"name": "r²SCAN+U (U = 1 eV on Cr)", "program": "dft", "known_error": "On oxides and halides with a U in our tests, it told rightly whether a magnet has a net moment or is an antiferromagnet in 158 of 184, missed measured ordered moments by 0.3 μB on average, and gave an order to 10 of 11 that really have none."}, "notes": ["The moments are spins alone, and a site's is that within a sphere whose radius is about 0.4 of its atom's shortest bond.", "A label such as Cr1 counts that element's sites, in the structure's order.", "The polarisation is averaged over about 0.1 eV."], "caution": "Some of these results are doubtful; see the notes after them.", "structure": {"cell": {"a": 8.203, "c": 21.505}, "sites": [["Cr", "6c", 0, 0, 0.1399], ["Cr", "6c", 0, 0, 0.3553], ["P", "18f", 0.0028, 0.2832, 0.7493], ["O", "18f", 0.015, 0.1887, 0.0888], ["O", "18f", 0.0059, 0.8147, 0.1893], ["O", "18f", 0.0763, 0.2113, 0.6969], ["O", "18f", 0.0794, 0.2193, 0.4032]], "relaxed_in": "r²SCAN+U (U = 1 eV on Cr)", "starting_structure": "a calculated one from the Materials Project"}, "values": {"magnetic_order": "ferromagnetic", "kind_of_order_is_decided_in_this_method": true, "net_moment_μB_per_formula_unit": 3.0, "magnetisation_T": 0.17, "site_moments_μB": {"Cr1": 1.58, "Cr2": 1.72, "O1": -0.08, "O2": -0.08, "O3": -0.07, "O4": -0.06}, "spin_polarisation_at_fermi_level_percent": 100, "whole_band_gap_of_the_insulating_spin_eV": 3.04, "list_of_orders": [{"order": "parallel spins", "energy_meV_per_magnetic_atom": 0}, {"order": "spins opposed in half of the Cr1–Cr2 pairs at 4.63 Å, 1/6 of the Cr2–Cr2 pairs at 4.83 Å and 1/6 of the Cr1–Cr1 pairs at 4.87 Å", "energy_meV_per_magnetic_atom": 34}, {"order": "spins opposed in none of the Cr1–Cr2 pairs at 4.63 Å, 1/3 of the Cr2–Cr2 pairs at 4.83 Å and 1/3 of the Cr1–Cr1 pairs at 4.87 Å", "energy_meV_per_magnetic_atom": 46}, {"order": "spins opposed in all of the Cr1–Cr2 pairs at 4.63 Å, all of the Cr2–Cr2 pairs at 4.83 Å and none of the Cr1–Cr1 pairs at 4.87 Å", "energy_meV_per_magnetic_atom": 61}]}, "ground_state": {"method": "r²SCAN+U", "program": "dft", "energy_above_hull_meV_per_atom": 77}, "notes_on_the_results": {"notes": ["By their coarse meshes of k-points, the list's energies can be several meV off.", "This is the lowest state found from 28 collinear starts. The list's distances and energies, per Cr, are from rougher runs with fewer k-points, on the structure relaxed from parallel spins. An order that turns over less often, as with two layers up and two down, lies closer to parallel spins, at +34 meV per Cr in the rougher runs, but isn't counted as the best other state. The list leaves out further states, from +48 up.", "The Cr ions lie on a symmetry axis and, by a rough count from the net moment, may have their d level partly filled. Uniform strains that split it led to no clearly lower state, but no run started from a Jahn–Teller distortion that alternates from ion to ion. So r²SCAN+U could have missed a gap that needs such a distortion, or an order of the orbitals or charges.", "The electrons with a U may settle in several states, and this is the lowest that a search found in this cell.", "It is a half-metal, with its gap in the minority spin.", "The crystal comes out as a metal with its U, which suits insulators: a U favours moments, and an order of charges or orbitals that would open a gap can be missed."]}}